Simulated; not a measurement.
{"formula": "C11H15N5O3S", "space_group": "P2_1", "property": "band gap", "method": {"name": "HSE06, without phonons or spin–orbit coupling, but for the values that name the coupling", "program": "dft", "known_error": "In our tests on crystals of molecules or rare-gas atoms, HSE06's gap was 2 to 4.6 eV narrower than our G₀W₀'s and 3.8 narrower than one measured band gap, though 0.3 above one edge of absorption."}, "notes": ["Coordinates of k are in the reciprocal axes of the conventional cell."], "structure": {"cell": {"a": 9.346, "b": 6.422, "c": 10.345, "beta": 98.33}, "sites": [["C", "2a", 0.0162, 0, 0.1193], ["C", "2a", 0.0356, 0.4268, 0.2944], ["C", "2a", 0.0574, 0.5887, 0.7711], ["C", "2a", 0.0938, 0.8196, 0.7851], ["C", "2a", 0.1012, 0.2632, 0.3942], ["C", "2a", 0.3591, 0.2391, 0.5085], ["C", "2a", 0.383, 0.7421, 0.4415], ["C", "2a", 0.3674, 0.7284, 0.0432], ["C", "2a", 0.466, 0.2419, 0.7149], ["C", "2a", 0.4597, 0.234, 0.3248], ["C", "2a", 0.4932, 0.2339, 0.4621], ["H", "2a", 0.001, 0.5645, 0.3432], ["H", "2a", 0.0629, 0.8477, 0.151], ["H", "2a", 0.0668, 0.4695, 0.9643], ["H", "2a", 0.0835, 0.2987, 0.4939], ["H", "2a", 0.1151, 0.4739, 0.2327], ["H", "2a", 0.11, 0.8709, 0.8869], ["H", "2a", 0.1549, 0.4975, 0.7638], ["H", "2a", 0.1978, 0.1612, 0.1482], ["H", "2a", 0.1713, 0.8029, 0.4001], ["H", "2a", 0.2399, 1.0012, 0.719], ["H", "2a", 0.2331, 0.7706, 0.5653], ["H", "2a", 0.3087, 0.8662, 0.067], ["H", "2a", 0.3172, 0.5874, 0.0741], ["H", "2a", 0.3706, 0.7236, 0.9384], ["H", "2a", 0.4682, 0.7293, 0.7478], ["O", "2a", 0.0323, 0.0703, 0.3554], ["O", "2a", 0.1203, 0.1318, 0.0754], ["O", "2a", 0.2229, 0.8524, 0.7287], ["N", "2a", 0.2566, 0.2456, 0.401], ["N", "2a", 0.2483, 0.7476, 0.4705], ["N", "2a", 0.3186, 0.2407, 0.2891], ["N", "2a", 0.3392, 0.2388, 0.6343], ["N", "2a", 0.4004, 0.746, 0.3152], ["S", "2a", 0.4468, 0.2411, 0.881]], "relaxed_in": "r²SCAN+rVV10", "starting_structure": "a measured one from the Crystallography Open Database"}, "values": {"band_gap_eV": 4.14, "gap_type": "indirect", "valence_top_at": "zone-boundary point k = (0.5, 0, 0)", "conduction_bottom_at": "zone-boundary point k = (0.5, 0, −0.5)", "least_direct_gap_eV": 4.17, "least_direct_gap_at": "zone-boundary point k = (0.5, 0, −0.5)", "band_gap_with_spin_orbit_eV": 4.14}, "ground_state": {"method": "r²SCAN+rVV10", "program": "dft", "energy_above_hull_meV_per_atom": 221, "band_gap_eV": 3.38, "magnetic_order": "none"}, "notes_on_the_results": {"notes": ["Spin–orbit coupling doesn't change the gap in r²SCAN on this structure, and so is taken not to change HSE06's.", "The remaining notes are on the crystal's structure and ground state.", "Its volume ends 7% smaller than in the measured structure from which it began. The calculation leaves out thermal and zero-point expansion."]}, "run_times": {"this_property": ["HSE06 single point with band energies (70 atoms, 12 k-points, bands at 6 k-points): 65 s on 16 vCPUs (Intel Xeon).", "r²SCAN single point, 2 runs (70 atoms): 15 s (18 k-points) and 16 s (72 k-points) on 16 vCPUs.", "r²SCAN single point with band energies, 3 runs (70 atoms, 18 k-points): from 24 s (bands at 15 k-points) to 43 s (bands at 55 k-points) on 16 vCPUs (Intel Xeon), summing to 1.7 min.", "r²SCAN+SOC single point with band energies (70 atoms, 18 k-points, with a search for the band edges over many further k-points): 6.4 min on 16 vCPUs (Intel Xeon).", "Together these used 2.6 vCPU-hours.", "Of these, the runs added for a study of the band edges with spin–orbit coupling (methods run: r²SCAN, r²SCAN+SOC) used 2.3 vCPU-hours.", "A calculation may also rest on runs that weren't added for it."]}}